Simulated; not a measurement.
{"formula": "Sc6Rh2Zn", "space_group": "Immm", "property": "optical response and colour of a metal", "method": {"name": "r²SCAN", "program": "dft", "known_error": "In our tests on 21 metals, its reflectance near 633 nm missed the measured one by 4 percentage points in the median, but by 19 to 28 in copper, TiN and AuAl₂, and in an earlier test by 38 in VN."}, "notes": ["The spectrum is that of independent particles, without local fields or spin–orbit coupling. The free electrons' damping isn't calculated, but taken as 0.1 eV. The transitions between bands are smeared by 0.1 eV, and their lifetimes, which would smooth peaks and dips, are left out.", "A reflectance is a flat surface's at normal incidence, and the colour is that of its mirror reflection in daylight. They and ε are means over polarisations. The film is free-standing and has that mean ε, and the sunlight is AM1.5G. The sphere is far smaller than the wavelength, and a value for a range is a mean over photon energy.", "The lowest plasmon is taken as the first energy at which ε₁ rises through zero with an ε₂ under 2, or under 5 if that zero is sharp. The strongest peak of energy loss can lie far higher. Over 8 eV ε₁ often grazes zero, so the plasmon can be many eV wide, and another zero could have counted. Its energy hasn't been tested against measurement."], "structure": {"cell": {"a": 8.777, "b": 8.732, "c": 9.583}, "sites": [["Sc", "8l", 0, 0.2016, 0.1711], ["Sc", "8m", 0.3044, 0, 0.2407], ["Sc", "8n", 0.3203, 0.2806, 0], ["Rh", "4e", 0.1667, 0, 0], ["Rh", "4i", 0, 0, 0.3625], ["Zn", "2b", 0, 0.5, 0.5], ["Zn", "2d", 0.5, 0, 0.5]], "relaxed_in": "r²SCAN", "starting_structure": "a calculated one from the Alexandria database"}, "values": {"unscreened_plasma_energy_of_free_electrons_eV": 1.52, "least_unscreened_plasma_energy_over_polarisations_eV": 1.25, "polarisation_of_plasmon_and_onset": "along b", "lowest_plasmon_eV": 12.45, "interband_onset_eV": null, "reflectance_percent": {"450 nm": 50, "550 nm": 54, "633 nm": 57, "650 nm": 57}, "permittivity_at_633_nm": {"ε1": -3.9, "ε2": 20}, "interband_ε2": {"0.5 eV": 64, "0.75 eV": 52, "1 eV": 46, "1.25 eV": 33, "1.5 eV": 26, "2 eV": 19, "3 eV": 11, "5 eV": 7.7}, "plasmonic_quality_−ε1/ε2_at_633_nm": 0.2, "colour_CIELAB": {"L*": 79, "a*": 1, "b*": 5, "C*": 5}, "sunlight_absorbed_by_an_opaque_piece_percent": 42, "daylight_through_a_10_nm_film_percent": 27, "width_of_hyperbolic_range_eV": 0.0, "absorption_of_a_small_sphere_in_water_um2_per_um3": {"400 to 700 nm": 19, "700 to 1350 nm": 5.2}, "mean_interband_ε2_from_800_to_2500_nm": 43}, "ground_state": {"method": "r²SCAN", "program": "dft", "energy_above_hull_meV_per_atom": 34, "magnetic_order": "none"}, "notes_on_the_results": {"notes": ["The free electrons' plasma energy is 1.52 eV (1.5 along a, 1.8 along b and 1.3 along c). The plasmon is given for light polarised along b, where the crystal conducts best. That polarisation's ε₁ first rises through zero at 0.59 eV, but with an ε₂ of 53 that is too damped to count as a plasmon. The lowest zero that is sharp, or has little loss, is the plasmon at 12.45 eV.", "For light polarised along b, the ε₂ of the transitions between bands is already over 1 at 0.3 eV, the lowest energy that is looked at, so no onset is given. A clear window, in which it stays under 1 just above the plasmon, is looked for only where the plasmon lies under 5 eV.", "At 633 nm, by axis, ε is 2.1 + 16i along a, −4.2 + 19i along b and −9.4 + 23i along c. Depending on the polarisation, it reflects 48% along a, 58% along b and 65% along c, a contrast of 16 points by the unrounded values.", "The absorption of a small sphere of it in water has no strong, clear peak between 0.5 and 5 eV, but rises to 66 μm² per μm³ by 5 eV. The sphere's plasmon needs ε₁ near −3.5 and a small ε₂.", "From 2.82 eV to 3.89 eV, ε₁ is negative for one polarisation and positive for another, and that is the widest of several such stretches. But to count as hyperbolic it has to be larger in size than ε₂ in both, and no such range is 0.05 eV wide. Within that stretch it comes nearest at 3.04 eV, where ε is −1.7 + 11i along a, 1.3 + 11i along b and −2.3 + 8.9i along c."]}, "run_times": {"this_property": ["r²SCAN single point with independent-particle optics (18 atoms, 192 k-points, 48-point k-mesh for the optics, 298 bands, k·p interpolation between the k-points): 45 s on 16 vCPUs (AMD EPYC)."]}}